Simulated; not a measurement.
{"formula": "Ba2Cr3As2O2", "space_group": "I4/mmm", "property": "magnetic moments under pressure", "method": {"name": "r²SCAN, from cells of slightly less and more volume with the shape and atoms relaxed, at 0 K", "program": "dft", "known_error": "In our tests of r²SCAN on three strongly magnetic metals, the net moment's fall with pressure was within 12% of the measured one in two of them, but three times too small in YFe₂, and in 29 crystals whose d ln m/d ln V was 1 or more, another meta-GGA found no magnetic order in half, and typically differed by a factor of two in the rest."}, "notes": ["r²SCAN can give V, Cr or Mn moments that are too large, or that the real metal lacks, and may then make it far too soft. In one test, on ten metals in which a third or more of the atoms were of those elements and had at least 1 μB, three bulk moduli were 24 to 43% below the measured ones, and the rest within 18%.", "The remaining notes are on the crystal's structure and ground state.", "r²SCAN can give a metal moments that are too large, or that the real one lacks, and can choose the wrong order.", "r²SCAN's large moments on Cr made several metals' volumes over 5% too large in our tests.", "r²SCAN puts the magnetic metals Cr, Fe and Co too low in energy beside many of their compounds, so this crystal's energy above the hull may be too high."], "values": {"log_moment_slope_with_log_volume": 0.36, "hydrostatic_bulk_modulus_GPa": 70.5}, "structure": {"cell": {"a": 4.089, "c": 20.642}, "sites": [["Ba", "4e", 0, 0, 0.4109], ["Cr", "2a", 0, 0, 0], ["Cr", "4d", 0, 0.5, 0.25], ["As", "4e", 0, 0, 0.1768], ["O", "4c", 0, 0.5, 0]], "relaxed_in": "r²SCAN", "starting_structure": "a calculated one from the Open Quantum Materials Database"}, "ground_state": {"method": "r²SCAN", "program": "dft", "energy_above_hull_meV_per_atom": 17, "magnetic_order": "antiferromagnetic"}, "notes_on_the_results": {"notes": ["With 2% less and more volume (steps of 0.02 in ln V), and the shape and atoms relaxed, in the same magnetic order, the pressure changes by +1.46 and −1.36 GPa, which is a bulk modulus of 70.5 GPa. Each 1% of volume changes a by 0.21% and c by 0.58%.", "The integral of the spin density's size, which is 1.27 μB per atom, changes by −0.74% when squeezed and by +0.69% when stretched, so d ln m/d ln V is 0.36."]}, "run_times": {"this_property": ["r²SCAN relaxation in a fixed cell, 8 runs (18 atoms, 280 k-points, spin-polarised): from 30 s (2 steps) to 46 s (4 steps) on 16 vCPUs (AMD EPYC), summing to 5.2 min."]}}